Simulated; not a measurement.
{"formula": "LaYPd2", "space_group": "Amm2", "property": "plasma frequency and Fermi velocity", "method": {"name": "r²SCAN", "program": "The DFT code and BoltzTraP2 26.3.1", "known_error": "In our tests on 28 metals, its plasma frequencies missed the measured ones by 13% in the median and were mostly too high, most of all in the magnets Fe and FeSn, at 1.7 and 2.6 times the measured."}, "notes": ["BoltzTraP2 interpolated the bands from 369 irreducible k-points. The sums over the Fermi surface are at 300 K, without spin–orbit coupling. The plasma frequency is Drude's, unscreened. All electrons are taken to have one mean free path λ, which isn't calculated. Correlations that make electrons heavier are left out."], "caution": "The crystal's structure or ground state is in some doubt; see the notes after the results.", "structure": {"cell": {"a": 4.64, "b": 3.836, "c": 10.759}, "sites": [["La", "2a", 0, 0, 0], ["Y", "2b", 0.5, 0, 0.2719], ["Pd", "2a", 0, 0, 0.726], ["Pd", "2b", 0.5, 0, 0.5544]], "relaxed_in": "r²SCAN", "starting_structure": "a calculated one from the Open Quantum Materials Database"}, "values": {"plasma_frequency_eV": 4.19, "rms_fermi_velocity_1e5_m_per_s": 5.11, "resistivity_times_mean_free_path_1e-16_ohm_m2": 14.8, "lowest_plasma_frequency_eV": 3.39, "highest_plasma_frequency_eV": 4.72, "resistivity_times_mean_free_path_along_best_axis_1e-16_ohm_m2": 11.8, "resistivity_times_mean_free_path_along_worst_axis_1e-16_ohm_m2": 21.1}, "ground_state": {"method": "r²SCAN", "program": "dft", "energy_above_hull_meV_per_atom": 11, "magnetic_order": "none"}, "notes_on_the_results": {"notes": ["The plasma frequency is 4.72 eV along a, 4.36 along b and 3.39 along c, with a root mean square of 4.19. On their own k-mesh, these sums have 0.62 states per eV and atom at the Fermi level.", "The resistivity times λ is 11.8 × 10⁻¹⁶ Ω m² along a, 14.1 along b and 21.1 along c, with a harmonic mean of 14.8.", "The remaining notes are on the crystal's structure and ground state.", "Another structure of this formula, one built by analogy with a form of LaThPd₂, in space group P2_1/m, lies 5 meV per atom below the crystal."]}, "run_times": {"this_property": ["r²SCAN single point with band energies, 3 runs (4 atoms, 480 k-points): from 16 s (bands at 136 k-points) to 26 s (bands at 369 k-points) on 4 vCPUs (AMD EPYC), summing to 65 s.", "BoltzTraP2, band interpolation and Boltzmann transport, 2 runs (4 atoms, 3 bands): 5 s (136 irreducible k-points) and 5 s (369 irreducible k-points) on 4 vCPUs (AMD EPYC).", "Together these used 5.0 vCPU-minutes."]}}